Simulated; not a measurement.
{"material": "amorphous SiO₂/largely crystalline HfO₂ with an oxide layer of 50% Ra and 50% Zr", "family": "dipole layers between amorphous silica and largely crystalline hafnia", "design": {"dopant": "Zr", "codopant": "Ra", "share": 50}, "added_cations_1e14_per_cm2": {"Ra": 3.63, "Zr": 3.63}, "method": "Learned potentials made this structure. NEP89 quenched the two films, and PET-MAD relaxed them, and then, with every mass set to 25 u, melted the middle of the stack at 5000 K, held it at 3200 K for 4.5 ps, cooled it to 1400 K in 9 ps and then to 100 K, and relaxed it. r²SCAN at 500 eV (PAW, Γ point, dipole correction) then relaxed it for up to 12 steps, towards 0.12 eV/Å. Atoms tagged 0 stayed where the potentials put them, and those tagged 2 moved as one body. The undoped stacks' and crystalline oxides' values were calculated beforehand in the DFT code, with the same PAW files. A threshold shift is the vacuum step of a blank, which is the same stack with a layer of HfO₂, less this stack's.", "check_against_measurements": "This method missed its check: for six elements, differences between mean shifts were 0.32 V off, where 0.25 was allowed and predicting no change gives 0.44. That supports a large change's direction, and not its size. The other quantities are unchecked. No measured shift was compared for Ra. No measured shift was compared for Zr.", "limits": "There is no silicon channel, gate metal or fixed charge, and the layer was put at the interface by hand. The potentials have no explicit long-range electrostatics. PET-MAD's energies favour large dipoles more than r²SCAN's do, so it probably exaggerates differences between layers. The slab's free faces can set its gap. The melt's height is fixed by an assumed volume for each oxide, which the added thickness mostly repeats.", "note": "This is one small glass. Its step scatters from glass to glass by 0.6 to 1.2 V, depending on the layer, so only the mean of many is a prediction. A state's shares are as the DFT code divides it among the atoms, and another division would give other shares.", "zero_of_the_shifts": "The blank only adds HfO₂ to HfO₂, which should shift nothing, yet its vacuum step lies 0.26 ± 0.05 V from that of the stack with no layer, for an unknown cause. So the zero of these shifts is unsure by about that much, and those from the blank were mostly more negative than the measured ones.", "threshold_shift_of_all_cells_V": {"mean": -0.737, "standard_error": 0.071, "cells": 128, "mean_from_the_stack_with_no_layer": -0.472}, "r2SCAN": {"vacuum_step_hafnia_less_silica_eV": -0.134, "slab_gap_eV": 3.813, "highest_filled_state_shares": {"Si": 0.0, "O": 0.95, "Hf": 0.05, "Zr": 0.0, "Ra": 0.0}, "lowest_empty_state_shares": {"Si": 0.04, "O": 0.5, "Hf": 0.07, "Zr": 0.33, "Ra": 0.05}, "threshold_shift_V": -1.374, "largest_force_left_eV_per_angstrom": 0.101, "dopants": {"Ra": {"effective_coordination_number": 6.87, "oxygen_bond_angstrom": 2.823, "share_of_its_oxygens_on_Si": 0.13, "share_of_its_oxygens_on_Hf": 0.96}, "Zr": {"effective_coordination_number": 4.16, "oxygen_bond_angstrom": 1.997, "share_of_its_oxygens_on_Si": 0.56, "share_of_its_oxygens_on_Hf": 0.56}}, "Si_O_Si_bridges": 41, "oxygens_on_one_Si": 14, "O_O_bonds": 0}, "structure_from_the_learned_potentials": {"cell_angstrom": [10.5, 10.5, 30.0], "elements": "Si O O O O O O Si O Si O O Si O Si Si O O O O O O O Si O Si Si Si O Si O O Si O Si O O O Si Si O O O O O O Si Si O O O O O O Si Si O O O O O Si Si O O O O Si O Si O Si O Hf Hf O Hf Hf Hf O O Hf Hf O O Hf Hf O Hf O O O O O O O Hf O Hf Hf O O O Hf O O O O O O Hf O O Hf O O O Hf O O O Hf O O O Hf O Hf O O O O O O O Hf Hf O Hf Hf O O O O Zr Zr O O O O O O Ra O O Ra O O Zr Ra O Ra O Zr", "tags": "00010101010100010110011010101001110000010110100111100011001011001011111012222121222122121121212221111221221122111111122222211221112121211221211111111111111111111111", "positions_angstrom": [[4.192, 7.309, 6.508], [10.113, 2.678, 7.184], [5.676, 0.878, 5.386], [7.886, 0.56, 17.07], [7.445, 2.252, 6.891], [4.234, 4.905, 12.467], [2.158, 2.069, 6.662], [4.854, 8.512, 12.212], [2.629, 6.923, 6.28], [1.067, 1.17, 12.661], [1.363, 6.406, 8.608], [2.283, 5.795, 11.048], [7.486, 5.762, 8.842], [6.693, 7.176, 8.729], [5.198, 10.013, 6.205], [8.428, 0.298, 9.988], [8.448, 8.192, 6.641], [7.664, 5.322, 10.394], [3.5, 7.777, 12.608], [10.499, 6.681, 6.241], [5.989, 3.708, 5.518], [1.638, 1.865, 11.29], [0.795, 8.099, 10.725], [3.377, 1.341, 7.458], [1.053, 10.054, 12.528], [1.363, 6.176, 6.981], [9.141, 3.029, 13.152], [5.959, 2.256, 6.268], [4.879, 10.143, 12.315], [1.162, 3.162, 7.344], [6.44, 9.789, 7.226], [7.234, 0.341, 13.287], [1.055, 6.572, 10.188], [7.658, 3.145, 13.71], [8.837, 1.728, 7.489], [5.156, 6.067, 6.148], [8.263, 9.516, 9.044], [6.666, 4.734, 7.888], [5.213, 7.354, 9.346], [9.792, 5.721, 14.114], [4.788, 8.552, 5.602], [3.577, 3.427, 10.414], [4.699, 5.869, 9.938], [4.737, 2.256, 7.368], [7.029, 0.464, 10.779], [1.644, 3.34, 8.9], [6.424, 5.077, 6.294], [6.146, 0.661, 12.119], [1.913, 1.609, 13.998], [9.621, 9.465, 18.679], [0.651, 6.477, 13.707], [8.926, 6.031, 8.159], [8.643, 1.626, 9.096], [3.774, 10.405, 6.874], [6.788, 9.856, 17.076], [8.963, 5.173, 11.349], [4.245, 7.67, 8.105], [7.83, 5.786, 5.794], [5.254, 8.295, 10.642], [1.404, 4.589, 6.658], [9.239, 8.621, 12.456], [10.472, 9.226, 11.605], [8.938, 6.659, 6.648], [8.978, 0.225, 6.876], [9.22, 3.599, 11.637], [2.813, 1.052, 8.955], [10.242, 5.758, 10.608], [2.421, 2.356, 9.938], [9.807, 10.476, 10.779], [3.748, 4.971, 10.877], [8.733, 5.825, 12.842], [8.029, 9.513, 7.434], [7.76, 3.768, 16.862], [9.628, 1.572, 24.187], [4.381, 9.405, 23.086], [0.882, 7.966, 24.611], [6.129, 1.57, 24.188], [1.503, 3.05, 19.062], [9.628, 6.821, 24.186], [8.424, 1.63, 19.591], [2.63, 8.289, 22.794], [7.878, 9.408, 23.09], [2.63, 6.818, 24.183], [6.102, 7.686, 19.863], [0.876, 5.526, 24.553], [0.88, 4.155, 23.085], [2.448, 0.234, 20.373], [7.874, 5.528, 24.56], [2.515, 5.695, 20.524], [0.651, 1.248, 19.461], [7.88, 2.72, 24.613], [2.09, 2.68, 17.016], [6.13, 3.041, 22.798], [6.01, 8.033, 13.344], [7.881, 7.969, 24.614], [4.379, 7.966, 24.612], [7.878, 4.158, 23.088], [6.458, 5.317, 18.544], [6.31, 5.691, 20.506], [7.822, 5.726, 17.058], [8.025, 9.565, 20.871], [2.63, 3.038, 22.793], [4.377, 2.717, 24.612], [4.508, 8.697, 19.112], [7.875, 0.279, 24.562], [9.618, 0.319, 22.603], [10.07, 4.023, 14.169], [4.265, 9.813, 20.866], [0.882, 2.717, 24.611], [2.625, 0.314, 22.601], [5.23, 7.653, 15.448], [3.529, 6.732, 15.084], [2.372, 4.836, 18.704], [1.167, 2.933, 15.291], [6.307, 6.079, 15.734], [4.374, 8.099, 17.132], [10.051, 1.683, 13.13], [0.88, 9.405, 23.086], [9.628, 8.293, 22.798], [6.125, 0.318, 22.602], [0.876, 0.276, 24.555], [4.379, 4.156, 23.085], [2.626, 5.564, 22.6], [7.767, 4.25, 20.92], [6.187, 9.539, 15.559], [6.13, 6.818, 24.187], [6.124, 5.567, 22.6], [8.075, 8.127, 19.44], [3.376, 7.176, 19.629], [1.187, 9.624, 16.359], [4.38, 0.275, 24.558], [9.038, 9.2, 15.323], [6.13, 8.291, 22.799], [4.475, 4.684, 20.877], [9.617, 5.568, 22.601], [9.659, 5.333, 20.321], [9.657, 0.213, 20.415], [9.629, 3.042, 22.798], [2.63, 1.569, 24.185], [9.918, 10.211, 16.739], [4.379, 5.524, 24.556], [0.953, 4.097, 20.901], [0.702, 6.596, 20.258], [0.837, 9.655, 21.0], [2.606, 6.101, 13.495], [7.85, 9.091, 13.814], [10.158, 1.762, 16.404], [9.206, 6.118, 15.535], [8.186, 6.702, 20.803], [5.639, 10.3, 18.146], [2.8, 9.8, 18.686], [5.507, 2.126, 12.185], [5.88, 1.689, 20.326], [2.198, 4.483, 14.755], [4.87, 2.908, 15.025], [1.26, 7.311, 17.614], [10.045, 3.869, 18.672], [9.104, 6.469, 18.476], [8.826, 2.474, 17.819], [3.449, 0.319, 16.238], [3.126, 2.058, 19.789], [4.383, 4.468, 17.082], [7.345, 8.365, 17.502], [5.673, 3.54, 13.502]]}, "structure_after_r2SCAN": {"cell_angstrom": [10.5, 10.5, 30.0], "elements": "Si O O O O O O Si O Si O O Si O Si Si O O O O O O O Si O Si Si Si O Si O O Si O Si O O O Si Si O O O O O O Si Si O O O O O O Si Si O O O O O Si Si O O O O Si O Si O Si O Hf Hf O Hf Hf Hf O O Hf Hf O O Hf Hf O Hf O O O O O O O Hf O Hf Hf O O O Hf O O O O O O Hf O O Hf O O O Hf O O O Hf O O O Hf O Hf O O O O O O O Hf Hf O Hf Hf O O O O Zr Zr O O O O O O Ra O O Ra O O Zr Ra O Ra O Zr", "tags": "00010101010100010110011010101001110000010110100111100011001011001011111012222121222122121121212221111221221122111111122222211221112121211221211111111111111111111111", "positions_angstrom": [[4.192, 7.309, 6.508], [10.113, 2.678, 7.184], [5.676, 0.878, 5.386], [8.217, 0.672, 16.899], [7.445, 2.252, 6.891], [4.375, 4.966, 12.384], [2.158, 2.069, 6.662], [4.958, 8.619, 12.179], [2.629, 6.923, 6.28], [1.201, 1.152, 12.645], [1.363, 6.406, 8.608], [2.379, 5.818, 11.005], [7.486, 5.762, 8.842], [6.693, 7.176, 8.729], [5.198, 10.013, 6.205], [8.502, 0.288, 9.981], [8.448, 8.192, 6.641], [7.711, 5.289, 10.375], [3.614, 7.917, 12.652], [10.499, 6.681, 6.241], [5.989, 3.708, 5.518], [1.695, 1.881, 11.265], [0.888, 8.106, 10.663], [3.377, 1.341, 7.458], [1.146, 10.048, 12.455], [1.363, 6.176, 6.981], [9.305, 3.048, 13.139], [5.959, 2.256, 6.268], [4.985, 10.249, 12.27], [1.162, 3.162, 7.344], [6.44, 9.789, 7.226], [7.369, 0.444, 13.255], [1.115, 6.567, 10.193], [7.829, 3.17, 13.707], [8.837, 1.728, 7.489], [5.156, 6.067, 6.148], [8.263, 9.516, 9.044], [6.666, 4.734, 7.888], [5.213, 7.354, 9.346], [9.973, 5.77, 13.979], [4.788, 8.552, 5.602], [3.626, 3.432, 10.363], [4.759, 5.85, 9.873], [4.737, 2.256, 7.368], [7.12, 0.434, 10.772], [1.644, 3.34, 8.9], [6.424, 5.077, 6.294], [6.271, 0.742, 12.103], [2.134, 1.583, 13.906], [10.048, 9.626, 18.526], [0.809, 6.497, 13.467], [8.926, 6.031, 8.159], [8.643, 1.626, 9.096], [3.774, 10.405, 6.874], [7.154, 9.943, 16.943], [9.035, 5.142, 11.306], [4.245, 7.67, 8.105], [7.83, 5.786, 5.794], [5.242, 8.344, 10.591], [1.404, 4.589, 6.658], [9.305, 8.628, 12.326], [10.565, 9.232, 11.537], [8.938, 6.659, 6.648], [8.978, 0.225, 6.876], [9.321, 3.575, 11.598], [2.813, 1.052, 8.955], [10.307, 5.733, 10.562], [2.451, 2.368, 9.927], [9.924, 10.481, 10.681], [3.82, 4.968, 10.837], [8.829, 5.822, 12.777], [8.029, 9.513, 7.434], [8.093, 3.961, 16.783], [10.072, 1.746, 24.04], [4.825, 9.58, 22.939], [1.326, 8.14, 24.463], [6.573, 1.744, 24.04], [1.901, 3.204, 18.894], [10.072, 6.996, 24.039], [8.831, 1.755, 19.438], [3.074, 8.463, 22.646], [8.322, 9.582, 22.942], [3.074, 6.992, 24.036], [6.558, 7.859, 19.739], [1.32, 5.7, 24.405], [1.324, 4.329, 22.937], [2.872, 0.415, 20.215], [8.318, 5.702, 24.412], [2.96, 5.808, 20.384], [1.079, 1.408, 19.343], [8.324, 2.894, 24.466], [2.402, 2.82, 16.847], [6.574, 3.215, 22.65], [6.156, 8.123, 13.225], [8.325, 8.144, 24.466], [4.823, 8.141, 24.465], [8.322, 4.332, 22.94], [6.765, 5.521, 18.404], [6.73, 5.856, 20.366], [8.136, 5.928, 16.958], [8.48, 9.715, 20.741], [3.074, 3.212, 22.645], [4.821, 2.891, 24.464], [4.931, 8.85, 19.031], [8.319, 0.453, 24.414], [10.062, 0.493, 22.455], [10.258, 4.079, 14.083], [4.697, 10.006, 20.724], [1.326, 2.891, 24.464], [3.069, 0.488, 22.454], [5.412, 7.707, 15.329], [3.735, 6.685, 15.076], [2.79, 4.988, 18.553], [1.426, 2.962, 15.161], [6.594, 6.232, 15.606], [4.713, 8.164, 17.062], [10.206, 1.697, 13.128], [1.324, 9.579, 22.938], [10.072, 8.467, 22.651], [6.569, 0.492, 22.454], [1.32, 0.45, 24.407], [4.823, 4.33, 22.937], [3.07, 5.738, 22.453], [8.198, 4.413, 20.748], [6.502, 9.552, 15.46], [6.574, 6.993, 24.039], [6.568, 5.741, 22.453], [8.524, 8.277, 19.325], [3.842, 7.328, 19.615], [1.517, 9.804, 16.157], [4.824, 0.45, 24.41], [9.35, 9.394, 15.11], [6.574, 8.466, 22.651], [4.915, 4.812, 20.753], [10.061, 5.742, 22.454], [10.089, 5.477, 20.158], [10.09, 0.373, 20.27], [10.073, 3.217, 22.651], [3.074, 1.743, 24.037], [10.26, 10.342, 16.572], [4.823, 5.699, 24.409], [1.379, 4.226, 20.751], [1.137, 6.718, 20.134], [1.271, 9.833, 20.864], [2.782, 6.16, 13.448], [8.014, 9.184, 13.768], [10.446, 1.888, 16.256], [9.454, 6.263, 15.384], [8.626, 6.852, 20.672], [6.012, 10.41, 18.001], [3.186, 9.896, 18.575], [5.692, 2.233, 12.075], [6.296, 1.875, 20.22], [2.412, 4.483, 14.492], [5.097, 2.904, 14.9], [1.77, 7.58, 17.618], [10.442, 3.979, 18.507], [9.494, 6.58, 18.343], [9.163, 2.627, 17.687], [3.841, 0.48, 16.156], [3.556, 2.22, 19.563], [4.732, 4.554, 16.962], [7.783, 8.485, 17.38], [5.874, 3.625, 13.417]]}, "run_times": ["melt and quench of 2 cells with the learned potential PET-MAD, 64 runs (164 atoms): 1,951 to 5,797 s each on 4 vCPUs (AMD EPYC, Intel Xeon).", "r²SCAN relaxation, 128 runs (164 atoms): 260 to 1,866 s each on 16 vCPUs (AMD EPYC, Intel Xeon).", "HSE06 single point, 4 runs (164 atoms): 632 to 1,075 s each on 16 vCPUs (AMD EPYC, Intel Xeon)."]}